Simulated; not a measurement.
{"material": "amorphous As₂₆S₇₄", "family": "infrared chalcogenide glasses", "design": {"base": "S", "second": "As", "second_percent": 26, "third": null, "third_percent": 0, "fourth": null, "fourth_percent": 0}, "nominal_atomic_percent": {"As": 26.0, "S": 74.0}, "method": "One cell of this glass, which learned potentials quenched from the melt and DFT then relaxed. One cell's values scatter about the glass's. The melts were cooled under a load, which was chosen to bring six trial glasses near their measured densities. So fast a quench leaves more disorder than a real glass has, and the composition may really crystallise or unmix. VASP then calculated the cells in r²SCAN+rVV10 at one k-point, without spin. A cell counts as relaxed if no force is over 0.15 eV/Å. A learned potential proposes how the ions follow a strain or a field, and directions in which it slides are pinned. That can leave one cell's modulus a fifth too high. The moduli are Voigt's averages, an upper bound. Neighbours are counted within 0.4 Å of the sum of their covalent radii but not across four-membered rings, and their means are over the atoms. The mean bond length averages each kind of bond's median. The formation energy is from the elements' crystals and molecules, whose runs had their own cutoff and k-meshes, with no correction. The electrons' responses are plain r²SCAN's. The spectrum is of independent electrons on a finer mesh, with the empty bands raised by HSE06's shift. Tauc's line is fitted where α is 100,000 to 400,000 per cm. The index is at 1550 nm, from that spectrum alone. The index leaves out the defects' absorption, below the Tauc gap or under 0.25 eV in r²SCAN. A nearly gapless cell's index can be a fifth from the others'.", "check_against_measurements": {"summary": "Against measurements on chalcogenide films and glasses, this method's mean error, and its root-mean-square error in a change, were: density 3% low and 4% (32 cases, and 1 with no value); Young's modulus 14% low and 20% (32 cases); index 7% high and 11% (18 cases); dielectric constant κ 4% high and 24% (8 cases, and 2 with no value); Tauc gap 22% low and 29% (27 cases). Over amorphous materials of all sorts, they were 1% high and 2% for 50 bond lengths, and 1% high and 13% for 53 coordination numbers. Between like materials the Tauc gap did no better than predicting no change. There were too few cases to judge dielectric constant κ. No formation energy or thermal conductivity was compared.", "properties": {"density": {"bar": "met", "least_change_taken_as_resolved": "10%"}, "Young's modulus": {"bar": "missed, with an error in a change of 20%, against a bar of 13% and 44% for predicting no change", "least_change_taken_as_resolved": "22%"}, "refractive index": {"bar": "missed, with an error in a change of 11%, against a bar of 3.5% and 22% for predicting no change", "least_change_taken_as_resolved": "13%"}, "mean bond length": {"bar": "missed, with an error in a change of 2.7% among films, against a bar of 2% and 22% for predicting no change", "least_change_taken_as_resolved": "4%"}, "mean coordination number": {"bar": "missed, with an error in a change of 13% (15% among films), against a bar of 10% and 69% for predicting no change", "least_change_taken_as_resolved": "17%"}}, "failed": {"Tauc gap, between like materials": "an error in a change of 29%, against a bar of 9% and 24% for predicting no change"}}, "atoms_in_the_cell": {"As": 26, "S": 74}, "density_g_per_cm3": 2.787, "youngs_modulus_gpa": 16.479, "mean_coordination": 2.26, "mean_bond_length_angstrom": 2.219, "formation_energy_ev_per_atom": 0.002, "bulk_modulus_gpa": 12.34, "shear_modulus_gpa": 6.45, "failures": [], "structure_from_the_learned_potential": {"cubic_cell_side_angstrom": 13.748, "positions_angstrom": {"As": [[4.556, 6.538, 5.378], [0.3, 0.101, 0.159], [0.996, 4.825, 11.427], [5.594, 0.021, 8.367], [8.402, 2.315, 2.48], [5.162, 13.17, 0.031], [5.419, 9.03, 9.892], [6.538, 11.015, 6.233], [12.287, 1.42, 6.636], [10.15, 2.956, 12.775], [4.323, 8.596, 2.586], [13.368, 9.663, 13.166], [11.594, 13.228, 2.979], [9.967, 10.184, 4.224], [6.31, 1.707, 11.402], [8.191, 7.226, 6.223], [10.524, 12.134, 11.91], [10.272, 1.076, 9.578], [8.348, 12.221, 0.925], [12.913, 2.623, 1.941], [9.319, 2.677, 5.578], [9.74, 9.667, 9.352], [1.396, 13.366, 7.928], [6.982, 8.521, 13.256], [4.406, 11.902, 3.371], [13.535, 6.734, 5.856]], "S": [[5.988, 6.526, 12.724], [9.46, 2.972, 10.662], [3.352, 6.459, 10.776], [13.748, 4.358, 0.723], [2.129, 5.355, 9.493], [10.442, 6.681, 3.877], [8.65, 6.383, 11.097], [13.107, 3.521, 3.998], [10.264, 3.022, 3.538], [9.362, 13.186, 2.819], [0.99, 1.326, 1.955], [5.967, 12.694, 4.768], [3.187, 12.276, 12.907], [1.628, 1.928, 8.024], [2.745, 3.904, 12.606], [10.235, 0.591, 6.025], [0.41, 2.618, 11.092], [12.289, 12.592, 0.879], [8.07, 4.4, 1.475], [9.437, 10.409, 0.597], [5.876, 6.987, 2.13], [10.878, 10.524, 7.429], [12.544, 8.09, 11.741], [12.963, 13.16, 7.425], [0.703, 9.94, 5.961], [1.8, 12.169, 0.635], [2.192, 1.998, 12.008], [7.075, 1.778, 8.048], [13.106, 10.525, 9.884], [6.27, 6.133, 6.776], [1.505, 10.009, 4.071], [0.091, 8.998, 2.878], [4.455, 11.006, 9.103], [6.631, 6.411, 10.774], [1.252, 8.196, 6.865], [7.362, 2.236, 4.507], [7.322, 12.477, 7.72], [4.597, 0.045, 2.112], [11.687, 2.51, 8.54], [11.288, 4.952, 12.416], [2.388, 1.225, 5.091], [5.955, 9.987, 11.886], [1.804, 8.941, 13.699], [2.437, 13.083, 5.899], [3.147, 8.439, 10.407], [8.028, 3.685, 13.318], [0.441, 11.082, 11.548], [11.992, 5.423, 0.52], [1.676, 7.082, 0.591], [8.574, 5.949, 4.3], [5.016, 1.632, 13.273], [9.223, 5.703, 7.641], [4.981, 5.564, 3.286], [13.435, 8.5, 9.931], [9.056, 13.539, 12.924], [10.218, 8.383, 2.754], [5.991, 3.458, 8.642], [0.691, 7.122, 2.602], [11.935, 11.288, 4.087], [10.91, 6.582, 8.4], [8.98, 8.104, 12.222], [7.832, 9.088, 8.472], [9.094, 11.685, 10.205], [4.45, 10.387, 7.171], [1.33, 4.226, 4.076], [1.292, 4.985, 5.951], [5.562, 10.409, 2.026], [5.054, 8.627, 4.748], [12.546, 5.629, 7.64], [11.745, 0.149, 10.999], [3.172, 2.216, 6.701], [4.737, 2.793, 10.098], [10.817, 9.023, 6.04], [5.918, 13.375, 10.615]]}}, "structure_relaxed_by_dft": {"cubic_cell_side_angstrom": 13.704, "positions_angstrom": {"As": [[4.676, 6.354, 5.592], [0.256, 0.068, 0.101], [1.022, 4.826, 11.219], [5.618, 0.303, 8.566], [8.298, 2.246, 2.394], [5.147, 13.375, 13.692], [5.749, 9.2, 10.225], [6.347, 11.308, 6.358], [12.09, 1.157, 6.522], [10.132, 2.992, 12.612], [4.635, 8.608, 2.91], [13.444, 9.545, 13.071], [11.574, 13.127, 2.957], [9.994, 10.038, 4.162], [5.784, 2.376, 11.315], [8.329, 7.045, 6.217], [10.559, 12.089, 11.846], [10.111, 1.081, 9.461], [8.373, 12.086, 0.891], [12.789, 2.679, 1.83], [9.207, 2.578, 5.519], [9.522, 9.572, 9.358], [1.151, 12.825, 7.433], [7.274, 8.513, 13.567], [4.412, 11.858, 3.314], [13.679, 6.616, 5.92]], "S": [[5.959, 6.647, 12.922], [9.267, 2.94, 10.556], [3.298, 6.65, 10.737], [13.644, 4.414, 0.613], [2.35, 5.525, 9.293], [10.729, 6.594, 3.883], [8.468, 6.423, 11.063], [13.033, 3.496, 3.92], [10.215, 2.777, 3.488], [9.318, 13.005, 2.772], [0.901, 1.333, 1.858], [5.556, 12.908, 4.956], [3.254, 12.343, 12.798], [1.44, 1.358, 7.853], [2.744, 4.015, 12.5], [9.987, 0.43, 5.995], [0.456, 2.676, 10.953], [12.278, 12.42, 0.895], [8.063, 4.35, 1.45], [9.496, 10.271, 0.532], [6.044, 6.917, 2.416], [10.224, 10.487, 7.335], [12.785, 7.923, 11.652], [12.607, 12.862, 7.46], [0.815, 9.763, 5.882], [1.843, 12.151, 0.534], [2.163, 2.06, 12.06], [6.624, 2.162, 7.711], [13.139, 10.348, 9.777], [6.561, 5.686, 6.661], [1.596, 9.824, 3.998], [0.135, 8.941, 2.786], [4.792, 11.237, 9.547], [6.432, 6.568, 10.938], [1.471, 8.076, 6.854], [7.25, 2.234, 4.426], [7.347, 12.812, 7.649], [4.603, 0.103, 2.118], [11.582, 2.405, 8.367], [11.186, 4.998, 12.227], [2.096, 1.196, 4.85], [6.221, 10.05, 12.281], [1.946, 8.934, 13.677], [1.774, 12.893, 5.206], [3.399, 8.57, 10.222], [8.013, 3.648, 13.245], [0.429, 11.044, 11.434], [11.877, 5.447, 0.4], [1.756, 7.044, 0.503], [8.898, 5.827, 4.361], [4.785, 1.898, 13.351], [9.402, 5.712, 7.78], [4.808, 5.608, 3.379], [0.008, 8.394, 9.857], [9.129, 13.454, 12.918], [10.371, 8.241, 2.714], [5.32, 3.615, 8.58], [0.656, 7.061, 2.468], [11.925, 11.22, 4.125], [11.109, 6.611, 8.437], [9.028, 8.079, 12.149], [7.412, 9.119, 8.547], [9.036, 11.606, 10.168], [4.396, 10.795, 7.628], [1.318, 4.174, 3.969], [1.405, 4.789, 5.887], [5.995, 10.397, 2.475], [5.181, 8.492, 5.156], [12.696, 5.529, 7.689], [11.627, 0.183, 10.879], [3.017, 1.713, 6.594], [4.076, 2.51, 9.762], [10.776, 8.952, 6.063], [6.481, 0.296, 10.709]]}}, "run_times": ["melt and quench on a learned NEP in LAMMPS, and an anneal on PET-MAD-S 1.6, 6 runs (100 atoms): 1,163 to 1,465 s each on 4 vCPUs (AMD EPYC).", "r²SCAN+rVV10 relaxation in VASP, 6 runs (100 atoms): 311 to 2,102 s each on 16 vCPUs (AMD EPYC, Intel Xeon).", "r²SCAN response to a field in VASP, 4 runs (100 atoms): 1,249 to 3,400 s each on 16 vCPUs (AMD EPYC, Intel Xeon).", "r²SCAN+rVV10 force constants in VASP, with no result: 412 s on 16 vCPUs (AMD EPYC).", "r²SCAN+rVV10 elastic constants in VASP, 6 runs (100 atoms): 688 to 2,410 s each on 16 vCPUs (AMD EPYC, Intel Xeon).", "HSE06 levels in VASP, 4 runs (100 atoms): 73 to 203 s each on 16 vCPUs (AMD EPYC).", "r²SCAN optical spectrum in VASP, 4 runs (100 atoms): 312 to 615 s each on 16 vCPUs (AMD EPYC, Intel Xeon).", "r²SCAN+rVV10 force constants in VASP, 3 runs (100 atoms): 572 to 649 s each on 16 vCPUs (AMD EPYC, Intel Xeon)."]}